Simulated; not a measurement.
{"material": "Os(0001) on Ta₂Si(112) (CuAl₂ structure)", "family": "metal films on silicides and a germanide", "design": {"metal": "Os(0001)", "substrate": "Ta2Si(112)"}, "interface": "Os(0001) on Ta₂Si(112) (CuAl₂ structure)", "metal_structure": "hcp", "model": "A clean film on a clean face, at 0 K. It is strained to a common cell with at least six of its atoms to a layer, and never to a smaller one or a multiple of that, even where the two lattices match, so it usually meets the face at many different sites. The work of adhesion is the work to part them, or twice the metal's surface energy if that is less. The contact angle follows from it by the Young–Dupré equation.", "method": "r²SCAN+rVV10 with PAW at 450 eV, in the DFT code. The learned potential PET-MAD searched for the face's reconstruction and the film's placing, and DFT relaxed the lowest that it found, with the ceramic's lower half held and the film's outer layers rigid. There is no dipole correction. Each material's crystal and surface energy, and an insulator's band edges, were calculated once beforehand, and aren't among this design's timed runs.", "check_against_measurements": {"summary": "No measurement of wetting was found for these crystals, so the values are unchecked. On insulating oxides and halides, the same method's changes were 0.73 J/m² off, against 0.84 for predicting none.", "properties": {}}, "work_of_adhesion_J_per_m2": 5.22, "work_to_part_J_per_m2": 5.22, "work_to_part_before_sides_relax_J_per_m2": 5.66, "work_to_part_by_PET_MAD_J_per_m2": 4.59, "given_back_as_sides_relax_J_per_m2": {"film": 0.23, "ceramic": 0.21}, "contact_angle_degrees": 64, "metal_surface_energy_J_per_m2": 3.64, "ceramic_surface_energy_mean_of_both_faces_J_per_m2": 2.95, "first_layer_above_highest_ceramic_atom_angstrom": 1.97, "first_layer_to_nearest_ceramic_atom": {"Os–Ta": {"least_angstrom": 2.5, "mean_angstrom": 2.7, "film_atoms": 13, "film_atoms_near_the_least": 11, "near_means_within_angstrom": 0.35}, "Os–Si": {"least_angstrom": 2.36, "mean_angstrom": 2.76, "film_atoms": 13, "film_atoms_near_the_least": 8, "near_means_within_angstrom": 0.35}}, "in_the_top_angstrom_of_a_cell_of_the_bare_face": "4 Ta and 2 Si", "area_angstrom2": 87.5, "film_principal_strains": [0.0215, 0.0207], "angle_as_laid_between_film_shortest_in_plane_bond_and_face_shortest_repeat_degrees": 13.9, "k_mesh": [3, 3, 1], "crystals": ["Ta₂Si is indexed in I4/mcm, with a = 6.153 Å, c = 5.041 Å, as DFT relaxed it. It started from the Materials Project's entry mp-2783, which PET-MAD relaxed first."], "structure_relaxed_by_PET_MAD": {"cell_angstrom": [[-8.702, 5.028, 0.0], [-8.702, -5.028, 0.0], [0.0, 0.0, 26.547]], "elements": ["Ta", "Ta", "Ta", "Ta", "Ta", "Ta", "Si", "Si", "Si", "Si", "Ta", "Ta", "Ta", "Ta", "Si", "Si", "Ta", "Ta", "Ta", "Ta", "Si", "Si", "Ta", "Ta", "Ta", "Ta", "Ta", "Ta", "Si", "Si", "Si", "Si", "Ta", "Ta", "Ta", "Ta", "Ta", "Ta", "Si", "Si", "Ta", "Ta", "Ta", "Ta", "Si", "Si", "Ta", "Ta", "Os", "Os", "Os", "Os", "Os", "Os", "Os", "Os", "Os", "Os", "Os", "Os", "Os", "Os", "Os", "Os", "Os", "Os", "Os", "Os", "Os", "Os", "Os", "Os", "Os", "Os", "Os", "Os", "Os", "Os", "Os", "Os", "Os", "Os", "Os", "Os", "Os", "Os", "Os", "Os", "Os", "Os", "Os", "Os", "Os", "Os", "Os", "Os", "Os", "Os", "Os", "Os"], "positions_angstrom": [[-6.525, 0.607, 5.5], [-15.227, 0.607, 5.5], [-9.463, -0.516, 5.949], [-9.463, 4.512, 5.949], [-12.288, -0.515, 5.953], [-3.586, -0.515, 5.953], [-4.317, 1.955, 5.599], [-13.018, 1.955, 5.599], [-8.735, -3.074, 5.601], [-8.735, 1.954, 5.601], [-6.526, 3.147, 6.502], [-6.526, -1.881, 6.502], [-10.878, -3.156, 7.152], [-10.878, 1.872, 7.152], [-8.704, -1.888, 7.974], [-8.704, 3.14, 7.974], [-5.096, 0.658, 7.954], [-13.798, 0.658, 7.954], [-7.957, 0.658, 7.955], [-7.957, -4.37, 7.955], [-13.05, -1.888, 7.974], [-4.348, -1.888, 7.974], [-10.877, -0.586, 8.684], [-2.175, -0.586, 8.684], [-6.523, 3.067, 9.457], [-6.526, -1.946, 9.457], [-9.465, -3.168, 10.139], [-9.49, 1.874, 10.118], [-13.049, -0.666, 10.177], [-4.331, -0.668, 10.143], [-8.72, -0.614, 10.144], [-8.698, 4.394, 10.131], [-3.556, 1.825, 10.1], [-12.29, 1.818, 10.122], [-6.494, 0.638, 10.917], [-15.245, 0.678, 10.88], [-10.864, -0.656, 11.716], [-2.116, -0.665, 11.667], [-8.605, -4.341, 12.522], [-8.582, 0.746, 12.434], [-13.705, -2.088, 12.309], [-5.163, -1.998, 12.248], [-7.928, 3.239, 12.311], [-7.991, -1.817, 12.316], [-4.357, 0.444, 12.41], [-13.25, 0.479, 12.56], [-10.879, -3.136, 12.652], [-10.976, 1.893, 12.572], [-1.961, 0.332, 14.678], [-4.647, 1.258, 14.637], [-6.628, -0.696, 14.511], [-8.715, -2.723, 14.636], [-7.303, 1.939, 14.527], [-9.364, -0.019, 14.55], [-11.428, -1.744, 14.67], [-9.884, 2.848, 14.645], [-12.031, 0.785, 14.683], [-14.072, -1.027, 14.647], [-12.601, 3.61, 14.525], [-14.715, 1.603, 14.494], [-8.013, 4.702, 14.686], [-10.263, -3.019, 16.748], [-4.228, 2.8, 16.758], [-6.206, 0.832, 16.753], [-8.196, -1.095, 16.697], [-6.886, 3.519, 16.75], [-8.862, 1.583, 16.699], [-10.86, -0.305, 16.782], [-9.536, 4.331, 16.803], [-11.56, 2.41, 16.724], [-13.599, 0.495, 16.771], [-3.536, 0.071, 16.752], [-5.53, -1.863, 16.652], [-16.229, 1.247, 16.759], [-1.966, 0.463, 18.892], [-4.644, 1.236, 18.892], [-6.652, -0.698, 18.892], [-8.66, -2.632, 18.892], [-7.321, 2.01, 18.892], [-9.329, 0.076, 18.892], [-11.338, -1.858, 18.892], [-9.999, 2.784, 18.892], [-12.007, 0.85, 18.892], [-14.015, -1.084, 18.892], [-12.676, 3.557, 18.892], [-14.684, 1.623, 18.892], [-7.991, 4.717, 18.892], [-10.222, -3.018, 21.047], [-4.198, 2.784, 21.047], [-6.206, 0.85, 21.047], [-8.214, -1.084, 21.047], [-6.875, 3.557, 21.047], [-8.883, 1.623, 21.047], [-10.891, -0.311, 21.047], [-9.552, 4.331, 21.047], [-11.561, 2.397, 21.047], [-13.569, 0.463, 21.047], [-3.528, 0.076, 21.047], [-5.536, -1.858, 21.047], [-16.246, 1.236, 21.047]]}, "structure_relaxed_by_DFT": {"cell_angstrom": [[-8.702, 5.028, 0.0], [-8.702, -5.028, 0.0], [0.0, 0.0, 26.547]], "elements": ["Ta", "Ta", "Ta", "Ta", "Ta", "Ta", "Si", "Si", "Si", "Si", "Ta", "Ta", "Ta", "Ta", "Si", "Si", "Ta", "Ta", "Ta", "Ta", "Si", "Si", "Ta", "Ta", "Ta", "Ta", "Ta", "Ta", "Si", "Si", "Si", "Si", "Ta", "Ta", "Ta", "Ta", "Ta", "Ta", "Si", "Si", "Ta", "Ta", "Ta", "Ta", "Si", "Si", "Ta", "Ta", "Os", "Os", "Os", "Os", "Os", "Os", "Os", "Os", "Os", "Os", "Os", "Os", "Os", "Os", "Os", "Os", "Os", "Os", "Os", "Os", "Os", "Os", "Os", "Os", "Os", "Os", "Os", "Os", "Os", "Os", "Os", "Os", "Os", "Os", "Os", "Os", "Os", "Os", "Os", "Os", "Os", "Os", "Os", "Os", "Os", "Os", "Os", "Os", "Os", "Os", "Os", "Os"], "positions_angstrom": [[-6.525, 0.607, 5.5], [-15.227, 0.607, 5.5], [-9.463, -0.516, 5.949], [-9.463, 4.512, 5.949], [-12.288, -0.515, 5.953], [-3.586, -0.515, 5.953], [-4.317, 1.955, 5.599], [-13.018, 1.955, 5.599], [-8.735, -3.074, 5.601], [-8.735, 1.954, 5.601], [-6.526, 3.147, 6.502], [-6.526, -1.881, 6.502], [-10.878, -3.156, 7.152], [-10.878, 1.872, 7.152], [-8.704, -1.888, 7.974], [-8.704, 3.14, 7.974], [-5.096, 0.658, 7.954], [-13.798, 0.658, 7.954], [-7.957, 0.658, 7.955], [-7.957, -4.37, 7.955], [-13.05, -1.888, 7.974], [-4.348, -1.888, 7.974], [-10.877, -0.586, 8.684], [-2.175, -0.586, 8.684], [-6.527, 3.105, 9.448], [-6.529, -1.916, 9.449], [-9.436, -3.161, 10.148], [-9.437, 1.884, 10.139], [-13.038, -0.661, 10.2], [-4.322, -0.667, 10.158], [-8.732, -0.602, 10.156], [-8.708, 4.409, 10.138], [-3.59, 1.827, 10.11], [-12.312, 1.815, 10.131], [-6.489, 0.636, 10.87], [-15.247, 0.679, 10.845], [-10.862, -0.595, 11.785], [-2.126, -0.637, 11.723], [-8.596, -4.276, 12.549], [-8.536, 0.788, 12.458], [-13.738, -2.084, 12.286], [-5.174, -2.0, 12.231], [-7.922, 3.298, 12.307], [-7.966, -1.779, 12.303], [-4.404, 0.437, 12.453], [-13.302, 0.471, 12.589], [-10.914, -3.093, 12.615], [-10.97, 1.922, 12.537], [-1.966, 0.38, 14.644], [-4.658, 1.312, 14.642], [-6.638, -0.654, 14.476], [-8.723, -2.68, 14.618], [-7.331, 1.997, 14.526], [-9.381, 0.034, 14.526], [-11.44, -1.708, 14.629], [-9.921, 2.887, 14.62], [-12.051, 0.832, 14.651], [-14.08, -1.013, 14.623], [-12.636, 3.642, 14.506], [-14.733, 1.657, 14.504], [-8.024, 4.728, 14.659], [-10.266, -2.974, 16.738], [-4.231, 2.836, 16.739], [-6.227, 0.87, 16.729], [-8.208, -1.055, 16.675], [-6.894, 3.57, 16.736], [-8.888, 1.628, 16.693], [-10.888, -0.271, 16.746], [-9.55, 4.363, 16.772], [-11.582, 2.446, 16.709], [-13.615, 0.527, 16.739], [-3.544, 0.105, 16.727], [-5.55, -1.822, 16.634], [-16.251, 1.28, 16.737], [-1.982, 0.497, 18.823], [-4.659, 1.271, 18.823], [-6.668, -0.663, 18.823], [-8.676, -2.597, 18.823], [-7.337, 2.045, 18.823], [-9.345, 0.111, 18.823], [-11.353, -1.823, 18.823], [-10.014, 2.818, 18.823], [-12.022, 0.884, 18.823], [-14.03, -1.05, 18.823], [-12.692, 3.592, 18.823], [-14.7, 1.658, 18.823], [-8.006, 4.752, 18.823], [-10.237, -2.984, 20.979], [-4.213, 2.818, 20.979], [-6.221, 0.884, 20.979], [-8.229, -1.05, 20.979], [-6.891, 3.592, 20.979], [-8.899, 1.658, 20.979], [-10.907, -0.276, 20.979], [-9.568, 4.365, 20.979], [-11.576, 2.431, 20.979], [-13.584, 0.497, 20.979], [-3.544, 0.111, 20.979], [-5.552, -1.823, 20.979], [-16.262, 1.271, 20.979]]}, "run_times": ["search of a film's placings with PET-MAD (100 atoms): 108 s on 16 vCPUs (AMD EPYC).", "r²SCAN+rVV10 relaxation of a slab, 5 runs (48 to 100 atoms): 71 to 268 s each on 16 vCPUs (AMD EPYC, Intel Xeon)."]}